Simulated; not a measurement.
{"formula": "Lu(IO3)3", "space_group": "P2_1/c", "property": "spin–orbit splittings at the band edges", "method": {"name": "r²SCAN with spin–orbit coupling", "program": "dft", "known_error": "In our tests on 11 semiconductors with no atom heavier than tellurium, r²SCAN's split-off energies were typically 5% under the measured ones (in Carrier and Wei, arXiv:cond-mat/0403409), while its gaps are usually too narrow, and its spin splittings have had only one test against measurement (Sakano et al., arXiv:1205.3005)."}, "notes": ["The bands, and so the gap, were made self-consistent with spin–orbit coupling, with no atom moved.", "The crystal has an inversion, which with time reversal keeps every level twofold, so no band's spins are split.", "r²SCAN puts lutetium's filled 4f level too high, so it may form the valence top here or mix into it, where a real crystal's doesn't.", "The remaining notes are on the crystal's structure and ground state.", "The gap in r²SCAN is typically 20 to 30% too narrow, by our tests.", "With spin–orbit coupling a gap in r²SCAN is usually too narrow, so it needn't be nearer the real one than the gap without."], "caution": "The crystal's structure or ground state is in some doubt; see the notes after the results.", "values": {"r²SCAN_gap_without_the_coupling_eV": 4.17, "r²SCAN_gap_with_the_coupling_eV": 4.04, "valence_top_at": "Γ", "conduction_bottom_at": "Γ", "valence_spin_splitting_meV": 0, "valence_spin_splitting_coefficient_α_eV_Å": 0, "conduction_spin_splitting_meV": 0, "conduction_spin_splitting_coefficient_α_eV_Å": 0}, "structure": {"cell": {"a": 8.665, "b": 6.14, "c": 16.373, "beta": 114.81}, "sites": [["Lu", "4e", 0.1501, 0.2296, 0.1099], ["I", "4e", 0.0742, 0.206, 0.3581], ["I", "4e", 0.3497, 0.6536, 0.5185], ["I", "4e", 0.4155, 0.5885, 0.801], ["O", "4e", 0.0665, 0.0282, 0.6855], ["O", "4e", 0.0916, 0.585, 0.6698], ["O", "4e", 0.1204, 0.6689, 0.4773], ["O", "4e", 0.1236, 0.1566, 0.4744], ["O", "4e", 0.3459, 0.1838, 0.2577], ["O", "4e", 0.3422, 0.5755, 0.8896], ["O", "4e", 0.346, 0.0502, 0.9359], ["O", "4e", 0.3622, 0.0124, 0.6365], ["O", "4e", 0.3715, 0.0262, 0.1117]], "relaxed_in": "r²SCAN", "starting_structure": "a calculated one from the Materials Project"}, "ground_state": {"method": "r²SCAN", "program": "dft", "energy_above_hull_meV_per_atom": 0, "magnetic_order": "none"}, "notes_on_the_results": {"notes": ["Without the coupling, neither edge is a threefold level that lies clear of the other bands, so no split-off energy is given.", "The remaining notes are on the crystal's structure and ground state.", "The ground state's band edges weren't searched for again with spin–orbit coupling, so its gap with that may be too wide."]}, "run_times": {"this_property": ["r²SCAN+SOC single point with band energies (52 atoms, 18 k-points, with a search for the band edges over many further k-points): 92 s on 16 vCPUs (AMD EPYC)."]}}